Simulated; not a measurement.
{"film": "CoSi2", "face": "CoSi₂(110)", "precursor": "Co(iPr-amd)2", "co_reactants": ["SiCl4", "H2"], "abbreviations": {"HiPr-amd": "N,N'-diisopropylacetamidine, C8H18N2", "iPr-amd": "N,N'-diisopropylacetamidinate, C8H17N2"}, "about": "A calculated cycle of thermal atomic layer deposition (ALD), in growth on one face of the film itself, so it says nothing of nucleation on another material. Its values are calculated, and use a measurement only where they say so. The precursor and the process may never have been tried, and volatility wasn't calculated. * marks an adsorbed species, (g) a gas and (s) a solid. Formulas show which atoms are joined, and no multiple bonds.", "caveat": "In rev-vdW-DF2's tests of this slab with Cl, CO and an adatom, a finer k-mesh than the energies' moved an energy of adsorption by up to 0.03 eV (1.8%), a wider cell (where the site was the same) by 0.02 eV (1.3%), and more held layers by 0.03 eV (1.8%), where the percentages are of those energies' mean size.", "series": ["Thermal ALD on CoSi₂(110) with SiCl4 and then H2, in which the metal's precursor changes", "Thermal ALD on CoSi₂(110) from Co(iPr-amd)2, in which the co-reactant changes", "Thermal ALD from Co(iPr-amd)2 and SiCl4 and then H2, in which the film or its face changes"], "conditions": "Co(iPr-amd)2 at 10 Pa for 2 s, then SiCl4 at 100 Pa for 10 s, then H2 at 100 Pa for 10 s, each followed by 5 s in vacuum.", "method": {"slab": "The slab was cut from the crystal at rev-vdW-DF2's lattice (a = 5.349 Å), and is 7.6 Å thick, with its lowest 60% of atoms held and Co and Si outermost. In rev-vdW-DF2 its surface energy is 16% above that of the lowest face that was tried, (111), at chemical potentials midway between those of the film's equilibria with its two neighbouring solids.", "dft": "Plane-wave PAW DFT in our DFT code. Each adsorbed fragment and each step was calculated alone on a slab about 11 to 14 Å wide. Learned potentials proposed poses and paths, and rev-vdW-DF2 gave the structures and the adsorbates' harmonic vibrations. r²SCAN+rVV10, optB88-vdW and RPBE are single points on those. optB88-vdW is close kin to rev-vdW-DF2, so their agreement shows little. RPBE has no dispersion, and can leave a molecule unbound on those structures, which acts as a false barrier to its landing, so its kinetics means little for bulky precursors.", "network": "The steps were listed by rule: the loss of each ligand, the scissions of small fragments, chosen transfers of H and of ligands, and the ways to volatile products. A step outside that list may be faster. A metal complex or silane that any of our cycles doses is taken only in the pose in which it lands, even where a step makes it on the face. Some have a form that is lower by 0.2 to about 2 eV, so such a step can be far too slow. A larger ligand breaks down only by the one or two routes that a rough search with the learned potential PET-MAD found easiest, and takes H in one order. That choice matters: for one Ru precursor, adding other cycles' carbon fragments cut the growth 7 to 600 times, and the precursor's own deposition thousands of times.", "rates": "Harmonic transition-state theory, on the adsorbates' own modes less a saddle's lowest, with those under 50 cm⁻¹ raised to that, and ideal gases with their full entropy. There's no tunnelling, and equivalent paths count once. Diffusion and a molecule's landing in its adsorbed state are assumed to have no barrier. An atom joins or leaves a solid, with no barrier, as a bare adatom. On a flat face a lone one usually lies well above the solid, so the last ligand may leave more easily at a real step or island. A metal atom can also do so with one of the face's O, as at a kink, and in a further run with one halogen. Either can give etching, which may or may not be real. Where DFT's layers of a compound film's own elements, or of Al or Zn, gather into islands, atoms also pass straight between those and the solids, which can speed etching as well as growth, though a step's values are a lone adatom's. Other atoms first have to leave theirs.", "simulation": "Our own mean-field rate equations, with 15 sites a nm² and nothing fitted to measurements, ran from the clean face for up to 100 cycles. Residues can go on building up for thousands, so even a growth that isn't marked as still changing may later fall, or stop. By-products never return, one with a metal, Si or B but no C or H leaves no faster than its vapour pressure in that functional allows (where it isn't also a reactant, and the calculated solids and 100 Pa of O2 can make it up; RPBE's is often many powers of ten above the others', and can give false etching), and the face keeps its structure. In a cycle, residues stay on top and block the face, and a solid that their chemical potentials favour is only noted. The precursor was also run by itself, on the steps that all its cycles on this face share, and once more with its metal's carbides, nitrides, oxides and phosphides free to grow and one atomic layer of the film within reach. Any carbon of its own can also become graphite, with no barrier, in a third such run, and in no other. In those three its own O, and its N except on a nitride, are crowded as its other fragments are. No other solid has a surface of its own, so the model can miss the growth of an oxide that ends a real window. The cycles ended sooner only where they repeated exactly, or were very slow to integrate. Any others are marked as still changing if their deposit varied by over 5% plus 0.005 atoms a nm² in the last 30, unless they swing. A swing's mean can depend on the time steps. The metal and each calculated compound of the film's two elements can grow, with no barrier to nucleation or to mixing, though a bare metal atom reaches a compound only through its pure solid, and one atomic layer of the earlier film can react in each cycle, or in the whole of a reactant's run by itself. Many windows rest on that depth. Si or B that nothing takes up stays adsorbed, so its dose limits itself by assumption. Bare foreign adatoms that are under 1e-20 a site name no solid, unless the face also holds islands of them, or bare carbon chains.", "crowding": "A fragment's binding weakens as in DFT's layers of it, or of one with the same two or more atoms other than H, and steeply beyond the densest, which a small cell can make too sharp for a large ligand. Any other, and NH3, is raised by the layer's spreading pressure times its van der Waals footprint, and if it's volatile by at most its binding. Any attraction in DFT's layers is left out, unless single atoms gather into islands. A gas with a calculated vapour pressure counts as volatile above 1e-4 Pa, a sharp switch that can itself start or stop the growth. Only this cycle's own layers lend their curves, so another cycle on this face may crowd the same fragment differently. A molecule that may lie on top of the layer takes almost no room, so one that evaporates slowly can pile up past a layer. A metal complex's saddle is raised as its reactants are, and any other by the mean of its two sides. There are no hydrogen bonds between unlike species, so NH3 and H2O are hindered too much. In 5678 of our rev-vdW-DF2 calculations of a fragment or a saddle in a layer of another, made after this rule was chosen, the mean rise was 0.52 eV, and 0.80 eV by this rule, whose mean error was 0.50 eV (77% of the rises' mean size). 40% of those layers were of O, CO, Cl or F, and 75% on pure metals. A full layer can jam, since a step's products need their whole size in it, which can give a false lack of growth. Growth can be very sensitive to those sizes: making one residue 7% smaller cut one cycle's a hundredfold, and giving fragments that differ only in H their own sizes, in place of one, moved some onsets by over 200 K, in several functionals alike. The model also assumes that H crowds only H, that bare metal atoms crowd only each other, that a co-reactant's own O, N, halogen, Si, B, Al or Zn species crowd only each other (but for O beside a halide or oxide precursor), and that all the rest crowd each other. In DFT's layers those groups do crowd each other. The assumption stands in for a real layer's defects and for reactions on top of it, so the groups' amounts can add up to more than a real face holds. One further run has a single group. Where a layer was calculated in two cells, and its lone fragment binds more strongly in the wider one than in the narrower, that gain is left out, as is any smaller repulsion."}, "checks_against_measurements": ["This model missed our pass mark against published processes (70% of each outcome right, and temperatures within 50 K, better than guessing their median and 75% in order). So did an earlier version, whose cases guided its changes. It ran at its own doses, on flat faces, and is fitted to no case, but wasn't built blind to any. Growth counted, self-limited or not, at any temperature that the paper tried, unless one foreign solid stayed favoured. The figures are rev-vdW-DF2's. Its new cases are too few for a pass. Of 6 processes that grew the metal, it grew it in 3, but all of those are just old cases with one more dose. In 6 that grew an oxide or a nitride, it grew no metal, but nothing else either. For 7 precursors, its temperatures of decomposition were a mean 219 K from the published ones (42% of the absolute temperature; +162 K with its sign), or 120 K (23%; +40 K) if their carbon can become graphite, against 85 K for guessing their median. Many of the published ones are only upper bounds, and one is disputed. On the old cases, which are no test of the changes, it grew the metal in 19 of the 24 that did (RPBE in 4, and rev-vdW-DF2 in 2 if every adsorbate crowds every other), and wrongly in 3 of the 11 that didn't. It was off by 78 K (16%; +58 K) in 18 lowest reported temperatures of growth, against 47 K for guessing, and by 267 K (50%; +255 K) in 8 of decomposition, or 126 K (24%; +37 K) with graphite, against 86 K. Temperatures outside 50 to 650 °C count as those ends, and without graphite 9 of the 15 precursors didn't decompose below 650 °C. Most of the processes that grew the metal burn the ligands of Ru, Rh or Ir, and none confirms the model's growth from a chloride, or of a silicide or an aluminide.", "The model also missed our pass mark on published processes for Co, Cu, Ni, Pt, W and four nitrides, with no silicide or aluminide among them. They were listed beforehand, but the model was then changed after runs on closely related cycles, and a few weren't calculated. In rev-vdW-DF2 it grew the metal in 13 of 15 that did (7 if every adsorbate crowds every other, and 4 in RPBE), though two of those were only a Cu precursor's own decomposition. The count stayed at 13 until more of nitrogen's steps were added, which made it 14, but that came after these results had been seen, so the gain is no test. It grew the metal in just 2 of 12 more that had been set aside as poorer tests. It grew a conducting nitride in 2 of 10 that did, and only from 450 °C. Of 28 that gave an oxide, another nitride or nothing, it wrongly grew the conductor in 11 (4 with that crowding), and nothing in 14. With O₂ or O₃ as the only co-reactant, all 12 processes of Co, Cu, Ni and W really gave oxides, but it gave the metal in 7. It was off by a mean 122 K (23% of the absolute temperature; +89 K with its sign) in 11 lowest reported temperatures of growth, most of all on the nitrides, against 79 K for guessing their median. In 11 temperatures of decomposition, many only bounds and none on Cu or Ni, it was off by 264 K (51%; +264 K), or 135 K (26%; +84 K) with graphite, against 66 K. Those figures count as 650 °C the 2 that didn't grow below that, and the 7 that didn't decompose (1 with graphite).", "Against the tabulated enthalpies of 26 whole reactions of 12 precursors (halides, carbonyls and RuO₄), for each molecule of precursor, the mean absolute error was 1.57 eV (47% of the mean size) in rev-vdW-DF2, 1.59 (47%) in r²SCAN+rVV10, 1.94 (57%) in optB88-vdW and 1.76 (52%) in RPBE. Every one was too far uphill in every method, so the methods' spread doesn't show this error. VASP repeated three of them in all but RPBE, and was a further 0.05 to 0.36 eV uphill (2% to 13% of the error). In rev-vdW-DF2, 93 differences between them of over 0.3 eV (5.1 on average) were 15% off, and 95% had the right sign. So rev-vdW-DF2 missed our pass mark (0.5 eV and 15%). For 3 that burn two precursors' ligands, the mean absolute error was 5.53 eV (8.9% of the mean size) in rev-vdW-DF2, 4.46 (7.1%) in r²SCAN+rVV10, 5.67 (9.1%) in optB88-vdW and 4.88 (7.8%) in RPBE. So rev-vdW-DF2 missed our pass mark (the same).", "Against 15 barriers of small molecules on Ru, Rh, Ir and NiAl, derived from measurements (three are those of functionals that match molecular beams, one of them RPBE), the mean absolute error was 0.41 eV (46% of the mean size) in rev-vdW-DF2, 0.50 (55%) in r²SCAN+rVV10, 0.35 (39%) in optB88-vdW and 0.16 (18%) in RPBE. On average rev-vdW-DF2 put the 7 from the gas 0.56 eV (77%) too low, the 5 splittings on the surface 0.29 eV (31%) too low and the 3 recombinations 0.28 eV (22%) too high. In rev-vdW-DF2, 29 differences between them of over 0.2 eV (0.87 on average) were 58% off, and 86% had the right sign. So rev-vdW-DF2 missed our pass mark (0.2 eV and 25%, with differences under 50% off and 85% right in sign). RPBE met it. Trends between faces are barely tested. No measured case had a halogen, a precursor or a large ligand, or was on Mo or a silicide.", "Against 9 binding energies of H, O and small molecules on Ru, Rh and Ir, derived from measurements, the mean absolute error was 0.33 eV (29% of the mean size) in rev-vdW-DF2, 0.49 (43%) in r²SCAN+rVV10, 0.33 (29%) in optB88-vdW and 0.29 (25%) in RPBE. In rev-vdW-DF2, all of them were too strong. RPBE's error is mostly that of NH₃ and two alkanes, which it binds too weakly or not at all. In rev-vdW-DF2, 7 differences between them of over 0.2 eV (0.61 on average) were 25% off, and 100% had the right sign. So rev-vdW-DF2 missed our pass mark (0.2 eV and 25%, with differences under 50% off and 85% right in sign). Trends between faces are barely tested. No measured case had a halogen, a precursor or a large ligand, or was on Mo or a compound."], "this_network": {"fragments": 101, "steps": {"with a saddle": 135, "with no saddle on their lowest proposed path": 4, "with an estimated top": 2, "dropped, since a fragment of theirs falls apart by itself": 2}, "layers": 18}, "how_steps_are_given": "Each functional's list is the reaction energy and the barrier (electronic, in eV), and log10 of the rate constant per second at 200, 300 and 400 °C. All are for the bare face, and count from reactants that lie apart, so crowding changes them. A rate is the constant times each reactant's coverage, and a landing's is for one site at its dose's pressure. The bonds and the prefactor are rev-vdW-DF2's, and the prefactor goes with the electronic barrier at 300 °C. The lists of fastest steps rank only scissions, chosen transfers and desorption, and not additions or most other reverse steps, which may be faster.", "cycle": {"simulation": "rev-vdW-DF2's at 400 °C", "outcome": "self-limited growth, with solid Si3N4 favoured", "its last cycle's balance for each Co atom, to two figures, without traces but with side reactions, which an endless supply of gas can make huge": "Co(iPr-amd)2(g) + 2 SiCl4(g) + 0.86 H2(g) → 0.81 CoSi2(s) + 0.19 CoSi(s) + 1.1 CH3CHCH2(g) + 0.59 CH3CCH(g) + 0.18 SiCl2(g) + 3 C2H4(g) + 0.15 C2H2(g) + 4 HCN(g) + 0.76 CH4(g) + 7.6 HCl(g)", "route": "One closed route along that cycle's net flows, for one unit of CoSi2. Others run beside it, so its net reaction needn't be the balance.", "net": {"reaction": "Co(iPr-amd)2(g) + 2 SiCl4(g) + H2(g) → CoSi2(s) + 6 C2H4(g) + 4 HCN(g) + 8 HCl(g)", "electronic energy, and free energy at 200, 300 and 400 °C with each gas at 1 bar, in eV": {"rev-vdW-DF2": [16.23, 4.27, 2.09, -0.08], "r²SCAN+rVV10": [18.49, 6.53, 4.35, 2.18], "optB88-vdW": [16.44, 4.48, 2.3, 0.13], "RPBE": [13.16, 1.2, -0.98, -3.15]}, "agreement": "The functionals disagree on the sign at 300 °C, where they differ by up to 5.33 eV, or 219% of its mean size.", "by_other_methods": {"about": "Enthalpy at 298 K, partly from measurement. The gases and the solid's free atoms are in each method, in Gaussians, with rev-vdW-DF2's vibrations. The atoms condense by their elements' measured enthalpies of sublimation (CRC Handbook, 2000), and a compound forms from its elements in rev-vdW-DF2. It has no spin–orbit coupling, whose lowering of a heavy atom would put deposition further downhill. No rate or simulation uses it. Against the tabulated enthalpies of 12 reductions of gaseous halides and oxides by H₂, the mean absolute error was 0.46 eV (20% of the mean size) in ωB97M-V, 0.55 (23%) in ωB97M(2) and 0.35 (15%) in CCSD(T). So ωB97M-V missed our pass mark (0.5 eV and 15%). On the 26 reactions by which the slabs' methods were checked, the mean absolute error was 0.72 eV (21% of the mean size) in ωB97M-V, 0.85 (25%) in ωB97M(2) and 0.32 (9.4%) in CCSD(T). On the 3 that burn ligands, the mean absolute error was 1.68 eV (2.7% of the mean size) in ωB97M-V, 1.68 (2.7%) in ωB97M(2) and 0.32 (2.1%) in CCSD(T) (on the 1 that gave a value). No scored case had Rh or Ir. The double hybrid ωB97M(2) can break down on Ni and Co complexes: it gives 4.0 eV for Ni(CO)4 → Ni + 4 CO, over twice CCSD(T)'s 1.9. No scored case had Co.", "enthalpy_at_25_°C_eV": {"ωB97M-V": 15.19, "ωB97M(2)": 15.02}}}, "doses": [{"dose": "Co(iPr-amd)2", "sum": "Co(iPr-amd)2(g) + 2 N* → Co* + 2 CHC(CH)N* + 4 HCN(g) + 2 CHCC* + 12 H2(g)", "steps": [{"step": "Co(iPr-amd)2(g) → Co(iPr-amd)2*", "rev-vdW-DF2": [-2.75, 0.0, 3.6, 3.6, 3.6], "r²SCAN+rVV10": [-2.38, 0.0, 3.6, 3.6, 3.6], "optB88-vdW": [-2.88, 0.0, 3.6, 3.6, 3.6], "RPBE": [0.94, 0.94, -16.7, -14.8, -13.4]}, {"step": "Co(iPr-amd)2* → Co(iPr-amd)* + iPr-amd*", "note": "Its top is the highest of several saddles. In DFT further bonds parted beyond its top.", "rev-vdW-DF2": [-3.17, 0.55, 7.4, 8.4, 9.0], "r²SCAN+rVV10": [-3.31, 0.33, 9.7, 10.2, 10.6], "optB88-vdW": [-2.94, 0.47, 8.2, 9.0, 9.6], "RPBE": [-3.39, 0.47, 8.2, 9.0, 9.6], "bonds_at_the_saddle": "Co–N 3.02 Å", "log10_prefactor": 13.1}, {"step": "Co(iPr-amd)* → Co* + iPr-amd*", "rev-vdW-DF2": [-0.39, 0.38, 8.5, 9.1, 9.6], "r²SCAN+rVV10": [-0.41, 0.37, 8.6, 9.2, 9.7], "optB88-vdW": [-0.41, 0.4, 8.3, 9.0, 9.5], "RPBE": [-0.44, 0.56, 6.6, 7.5, 8.2], "bonds_at_the_saddle": "Co–N 2.32 Å", "log10_prefactor": 12.5}, {"step": "iPr-amd* → CH3CH(CH3)NCCH3* + CH3CH(CH3)N*", "times": "2", "rev-vdW-DF2": [-1.03, 0.7, 5.8, 7.0, 7.8], "r²SCAN+rVV10": [-1.13, 0.62, 6.7, 7.7, 8.4], "optB88-vdW": [-1.13, 0.71, 5.7, 6.9, 7.7], "RPBE": [-1.1, 0.91, 3.5, 5.1, 6.2], "bonds_at_the_saddle": "C–N 1.94 Å", "log10_prefactor": 13.1}, {"step": "CH3CH(CH3)NCCH3* → CH3CH(CH2)NCCH3* + H*", "times": "2", "rev-vdW-DF2": [0.25, 0.86, 4.8, 6.2, 7.2], "r²SCAN+rVV10": [0.1, 0.82, 5.2, 6.5, 7.5], "optB88-vdW": [0.34, 0.96, 3.7, 5.3, 6.4], "RPBE": [0.44, 1.01, 3.2, 4.9, 6.1], "bonds_at_the_saddle": "C–H 1.59 Å", "log10_prefactor": 13.7}, {"step": "CH3CH(CH2)NCCH3* → CH3C(CH2)NCCH3* + H*", "times": "2", "rev-vdW-DF2": [0.32, 0.91, 4.5, 5.9, 6.9], "r²SCAN+rVV10": [0.3, 0.96, 3.9, 5.4, 6.5], "optB88-vdW": [0.33, 0.98, 3.7, 5.3, 6.3], "RPBE": [0.48, 1.15, 1.9, 3.8, 5.1], "bonds_at_the_saddle": "C–H 1.49 Å", "log10_prefactor": 13.9}, {"step": "CH3C(CH2)NCCH3* → CH3CNC(CH2)CH2* + H*", "times": "2", "rev-vdW-DF2": [0.1, 0.63, 7.8, 8.7, 9.4], "r²SCAN+rVV10": [-0.12, 0.45, 9.8, 10.4, 10.8], "optB88-vdW": [0.21, 0.82, 5.8, 7.1, 8.0], "RPBE": [0.32, 0.81, 5.9, 7.2, 8.1], "bonds_at_the_saddle": "C–H 1.48 Å", "log10_prefactor": 14.3}, {"step": "CH3CNC(CH2)CH2* → CH2C(CH2)NCCH2* + H*", "times": "2", "rev-vdW-DF2": [0.21, 0.58, 7.2, 8.2, 8.8], "r²SCAN+rVV10": [0.06, 0.51, 8.0, 8.8, 9.4], "optB88-vdW": [0.31, 0.68, 6.2, 7.3, 8.1], "RPBE": [0.33, 0.8, 4.9, 6.3, 7.2], "bonds_at_the_saddle": "C–H 1.54 Å", "log10_prefactor": 13.3}, {"step": "CH2C(CH2)NCCH2* → CH2CNCCH2* + CH2*", "times": "2", "rev-vdW-DF2": [-0.09, 1.37, -0.5, 2.0, 3.7], "r²SCAN+rVV10": [-0.14, 1.38, -0.6, 1.9, 3.6], "optB88-vdW": [-0.13, 1.43, -1.1, 1.5, 3.2], "RPBE": [-0.11, 1.42, -1.0, 1.5, 3.3], "bonds_at_the_saddle": "C–C 2.17 Å", "log10_prefactor": 14.0}, {"step": "CH2CNCCH2* → CH2CNCCH* + H*", "times": "2", "rev-vdW-DF2": [0.51, 0.89, 4.6, 6.0, 7.1], "r²SCAN+rVV10": [0.38, 0.85, 5.0, 6.3, 7.3], "optB88-vdW": [0.57, 0.98, 3.6, 5.2, 6.4], "RPBE": [0.66, 1.04, 3.0, 4.7, 5.9], "bonds_at_the_saddle": "C–H 1.71 Å", "log10_prefactor": 13.8}, {"step": "CH3CH(CH3)N* → CH3CH(CH2)N* + H*", "times": "2", "rev-vdW-DF2": [0.39, 1.16, 1.3, 3.3, 4.6], "r²SCAN+rVV10": [0.17, 1.17, 1.1, 3.1, 4.5], "optB88-vdW": [0.52, 1.25, 0.3, 2.4, 3.9], "RPBE": [0.69, 1.32, -0.4, 1.8, 3.4], "bonds_at_the_saddle": "C–H 1.62 Å", "log10_prefactor": 13.4}, {"step": "CH3CH(CH2)N* → CH3CH(CH)N* + H*", "times": "2", "rev-vdW-DF2": [0.05, 0.44, 9.5, 10.1, 10.6], "r²SCAN+rVV10": [0.04, 0.47, 9.1, 9.8, 10.4], "optB88-vdW": [0.02, 0.46, 9.2, 9.9, 10.4], "RPBE": [0.14, 0.49, 8.9, 9.7, 10.2], "bonds_at_the_saddle": "C–H 1.79 Å", "log10_prefactor": 14.0}, {"step": "CH3CH(CH)N* → CH3C(CH)N* + H*", "times": "2", "rev-vdW-DF2": [-0.01, 0.7, 7.6, 8.6, 9.3], "r²SCAN+rVV10": [-0.18, 0.65, 8.0, 9.0, 9.7], "optB88-vdW": [0.06, 0.8, 6.5, 7.7, 8.6], "RPBE": [-0.01, 0.7, 7.5, 8.5, 9.3], "bonds_at_the_saddle": "C–H 1.48 Å", "log10_prefactor": 14.7}, {"step": "CH2CNCCH* → CHCN* + CH2C*", "times": "2", "rev-vdW-DF2": [0.34, 1.58, -2.3, 0.6, 2.6], "r²SCAN+rVV10": [0.32, 1.62, -2.7, 0.3, 2.4], "optB88-vdW": [0.16, 1.48, -1.2, 1.5, 3.4], "RPBE": [0.11, 1.25, 1.3, 3.5, 5.1], "bonds_at_the_saddle": "N–C 2.24 Å", "log10_prefactor": 14.5}, {"step": "CH3C(CH)N* → CH2C(CH)N* + H*", "times": "2", "rev-vdW-DF2": [0.02, 0.98, 3.6, 5.2, 6.3], "r²SCAN+rVV10": [-0.2, 1.01, 3.3, 4.9, 6.1], "optB88-vdW": [0.13, 1.01, 3.3, 4.9, 6.0], "RPBE": [0.29, 1.11, 2.3, 4.1, 5.3], "bonds_at_the_saddle": "C–H 1.74 Å", "log10_prefactor": 13.8}, {"step": "CH2C(CH)N* → CHC(CH)N* + H*", "times": "2", "rev-vdW-DF2": [0.32, 0.62, 7.8, 8.8, 9.5], "r²SCAN+rVV10": [0.28, 0.67, 7.3, 8.4, 9.1], "optB88-vdW": [0.33, 0.66, 7.4, 8.4, 9.2], "RPBE": [0.36, 0.68, 7.2, 8.3, 9.1], "bonds_at_the_saddle": "C–H 1.82 Å", "log10_prefactor": 14.2}, {"step": "CHCN* → CN* + CH*", "times": "2", "rev-vdW-DF2": [0.31, 1.22, 0.4, 2.6, 4.1], "r²SCAN+rVV10": [0.13, 1.36, -1.1, 1.3, 3.1], "optB88-vdW": [0.3, 1.19, 0.7, 2.8, 4.3], "RPBE": [0.24, 1.2, 0.6, 2.7, 4.3], "bonds_at_the_saddle": "C–C 2.38 Å", "log10_prefactor": 13.3}, {"step": "CH2C* → CHC* + H*", "times": "2", "rev-vdW-DF2": [0.41, 1.16, 2.1, 4.0, 5.4], "r²SCAN+rVV10": [0.14, 0.96, 4.3, 5.8, 6.9], "optB88-vdW": [0.56, 1.36, 0.0, 2.3, 3.9], "RPBE": [0.53, 1.21, 1.6, 3.6, 5.1], "bonds_at_the_saddle": "C–H 1.55 Å", "log10_prefactor": 14.3}, {"step": "CHC* → C2* + H*", "times": "2", "rev-vdW-DF2": [0.43, 1.29, 0.8, 3.1, 4.6], "r²SCAN+rVV10": [0.31, 1.4, -0.4, 2.0, 3.7], "optB88-vdW": [0.41, 1.31, 0.6, 2.9, 4.5], "RPBE": [0.49, 1.3, 0.7, 2.9, 4.5], "bonds_at_the_saddle": "C–H 1.61 Å", "log10_prefactor": 14.4}, {"step": "CH2* → CH* + H*", "times": "2", "rev-vdW-DF2": [0.41, 1.3, 0.5, 2.7, 4.3], "r²SCAN+rVV10": [0.22, 1.42, -0.8, 1.7, 3.4], "optB88-vdW": [0.49, 1.29, 0.6, 2.8, 4.4], "RPBE": [0.45, 1.3, 0.5, 2.7, 4.3], "bonds_at_the_saddle": "C–H 1.68 Å", "log10_prefactor": 14.1}, {"step": "CN* + H* → HCN*", "times": "2", "rev-vdW-DF2": [-0.37, 0.52, 7.4, 8.3, 9.0], "r²SCAN+rVV10": [-0.22, 0.87, 3.7, 5.3, 6.4], "optB88-vdW": [-0.38, 0.52, 7.4, 8.3, 9.0], "RPBE": [-0.41, 0.55, 7.1, 8.1, 8.8], "bonds_at_the_saddle": "C–H 1.75 Å", "log10_prefactor": 12.9}, {"step": "C2* + CH* → CHCC*", "times": "2", "rev-vdW-DF2": [-0.5, 1.14, 1.1, 3.2, 4.7], "r²SCAN+rVV10": [-0.31, 1.44, -2.0, 0.6, 2.4], "optB88-vdW": [-0.46, 1.14, 1.2, 3.3, 4.7], "RPBE": [-0.43, 1.18, 0.7, 2.9, 4.4], "bonds_at_the_saddle": "C–C 2.26 Å", "log10_prefactor": 13.3}, {"step": "CH* + N* → HCN*", "times": "2", "rev-vdW-DF2": [0.21, 1.21, 0.3, 2.5, 4.1], "r²SCAN+rVV10": [0.38, 1.49, -2.7, 0.0, 1.9], "optB88-vdW": [0.28, 1.2, 0.4, 2.6, 4.1], "RPBE": [0.14, 1.25, -0.2, 2.1, 3.7], "bonds_at_the_saddle": "C–N 2.18 Å", "log10_prefactor": 13.1}, {"step": "HCN* → HCN(g)", "times": "4", "rev-vdW-DF2": [1.46, 1.46, 2.2, 4.8, 6.6], "r²SCAN+rVV10": [1.75, 1.75, -0.9, 2.2, 4.4], "optB88-vdW": [1.39, 1.39, 3.0, 5.4, 7.1], "RPBE": [0.78, 0.78, 9.4, 10.7, 11.7], "log10_prefactor": 17.6}, {"step": "2 H* → H2*", "times": "12", "rev-vdW-DF2": [0.13, 0.34, 10.7, 11.4, 11.8], "r²SCAN+rVV10": [0.29, 0.49, 9.2, 10.1, 10.7], "optB88-vdW": [0.09, 0.34, 10.7, 11.4, 11.8], "RPBE": [0.07, 0.31, 11.1, 11.7, 12.1], "bonds_at_the_saddle": "H–H 1.38 Å", "log10_prefactor": 14.4}, {"step": "H2* → H2(g)", "times": "12", "rev-vdW-DF2": [0.39, 0.39, 11.3, 11.8, 12.2], "r²SCAN+rVV10": [0.52, 0.52, 9.9, 10.7, 11.2], "optB88-vdW": [0.36, 0.36, 11.6, 12.1, 12.4], "RPBE": [0.22, 0.22, 13.0, 13.1, 13.1], "log10_prefactor": 15.3}]}, {"dose": "SiCl4", "sum": "Co* + 2 SiCl4(g) + 8 Si* → CoSi2(s) + 8 SiCl*", "steps": [{"step": "SiCl4(g) → SiCl4*", "times": "2", "rev-vdW-DF2": [-0.42, 0.0, 4.8, 4.8, 4.7], "r²SCAN+rVV10": [-0.51, 0.0, 4.8, 4.8, 4.7], "optB88-vdW": [-0.53, 0.0, 4.8, 4.8, 4.7], "RPBE": [0.26, 0.26, -1.3, -0.6, 0.0]}, {"step": "SiCl4* → SiCl3* + Cl*", "times": "2", "rev-vdW-DF2": [-0.99, 0.47, 7.2, 8.1, 8.7], "r²SCAN+rVV10": [-1.09, 0.6, 5.8, 6.9, 7.7], "optB88-vdW": [-0.89, 0.51, 6.8, 7.8, 8.4], "RPBE": [-0.53, 0.81, 3.6, 5.0, 6.1], "bonds_at_the_saddle": "Si–Cl 2.06 Å", "log10_prefactor": 12.2}, {"step": "SiCl3* → SiCl2* + Cl*", "times": "2", "rev-vdW-DF2": [-0.01, 0.15, 10.9, 11.2, 11.4], "r²SCAN+rVV10": [-0.1, 0.13, 11.2, 11.4, 11.6], "optB88-vdW": [0.0, 0.17, 10.6, 11.0, 11.2], "RPBE": [0.01, 0.17, 10.6, 11.0, 11.2], "bonds_at_the_saddle": "Cl–Si 2.56 Å", "log10_prefactor": 12.5}, {"step": "SiCl2* → SiCl* + Cl*", "times": "2", "rev-vdW-DF2": [-0.48, 0.34, 9.2, 9.9, 10.3], "r²SCAN+rVV10": [-0.7, 0.31, 9.6, 10.1, 10.5], "optB88-vdW": [-0.32, 0.47, 7.9, 8.7, 9.3], "RPBE": [-0.48, 0.35, 9.2, 9.8, 10.2], "bonds_at_the_saddle": "Si–Cl 2.61 Å", "log10_prefactor": 12.8}, {"step": "Cl* + Si* → SiCl*", "times": "6", "rev-vdW-DF2": [-0.43, 0.52, 7.6, 8.6, 9.2], "r²SCAN+rVV10": [-0.47, 0.76, 5.0, 6.4, 7.4], "optB88-vdW": [-0.31, 0.54, 7.4, 8.4, 9.1], "RPBE": [-0.6, 0.61, 6.7, 7.8, 8.6], "bonds_at_the_saddle": "Si–Cl 2.77 Å", "log10_prefactor": 13.1}, {"step": "Co* → Co(s)", "reaction_energy_eV": {"rev-vdW-DF2": 1.18, "r²SCAN+rVV10": 1.08, "optB88-vdW": 1.07, "RPBE": 1.26}}, {"step": "1/2 Co(s) + Si* → 1/2 CoSi2(s)", "times": "2", "reaction_energy_eV": {"rev-vdW-DF2": -0.68, "r²SCAN+rVV10": -0.55, "optB88-vdW": -0.61, "RPBE": -0.56}}]}, {"dose": "H2", "sum": "2 CHC(CH)N* + 2 CHCC* + 13 H2(g) + 8 SiCl* → 6 C2H4(g) + 8 HCl(g) + 8 Si* + 2 N*", "steps": [{"step": "CHC(CH)N* → CHCCH* + N*", "times": "2", "rev-vdW-DF2": [1.44, 1.8, -5.5, -2.2, 0.1], "r²SCAN+rVV10": [1.45, 1.96, -7.2, -3.6, -1.1], "optB88-vdW": [1.28, 1.68, -4.2, -1.1, 1.0], "RPBE": [1.28, 1.81, -5.6, -2.3, 0.1], "bonds_at_the_saddle": "C–N 2.13 Å", "log10_prefactor": 13.6}, {"step": "CHCCH* → CHCC* + H*", "times": "2", "rev-vdW-DF2": [0.08, 0.76, 6.5, 7.7, 8.5], "r²SCAN+rVV10": [-0.1, 0.75, 6.6, 7.8, 8.7], "optB88-vdW": [0.15, 0.85, 5.5, 6.9, 7.9], "RPBE": [0.29, 0.97, 4.2, 5.8, 7.0], "bonds_at_the_saddle": "C–H 1.62 Å", "log10_prefactor": 14.4}, {"step": "CHCC* → C2* + CH*", "times": "4", "rev-vdW-DF2": [0.5, 1.64, -4.0, -1.0, 1.1], "r²SCAN+rVV10": [0.31, 1.75, -5.1, -2.0, 0.3], "optB88-vdW": [0.46, 1.6, -3.5, -0.6, 1.4], "RPBE": [0.43, 1.61, -3.6, -0.7, 1.3], "bonds_at_the_saddle": "C–C 2.26 Å", "log10_prefactor": 13.4}, {"step": "H2(g) → H2*", "times": "13", "rev-vdW-DF2": [-0.39, 0.0, 5.8, 5.7, 5.7], "r²SCAN+rVV10": [-0.52, 0.0, 5.8, 5.7, 5.7], "optB88-vdW": [-0.36, 0.0, 5.8, 5.7, 5.7], "RPBE": [-0.22, 0.0, 5.7, 5.5, 5.3]}, {"step": "SiCl* → Cl* + Si*", "times": "8", "rev-vdW-DF2": [0.43, 0.95, 2.8, 4.5, 5.8], "r²SCAN+rVV10": [0.47, 1.23, -0.3, 2.0, 3.6], "optB88-vdW": [0.31, 0.86, 3.8, 5.4, 6.5], "RPBE": [0.6, 1.21, 0.0, 2.2, 3.8], "bonds_at_the_saddle": "Si–Cl 2.77 Å", "log10_prefactor": 12.9}, {"step": "H2* → 2 H*", "times": "13", "rev-vdW-DF2": [-0.13, 0.21, 12.0, 12.3, 12.5], "r²SCAN+rVV10": [-0.29, 0.2, 12.2, 12.5, 12.7], "optB88-vdW": [-0.09, 0.25, 11.7, 12.0, 12.3], "RPBE": [-0.07, 0.24, 11.8, 12.1, 12.3], "bonds_at_the_saddle": "H–H 1.38 Å", "log10_prefactor": 14.2}, {"step": "C2* + H* → CHC*", "times": "4", "rev-vdW-DF2": [-0.43, 0.86, 4.5, 6.0, 7.1], "r²SCAN+rVV10": [-0.31, 1.09, 2.0, 4.0, 5.4], "optB88-vdW": [-0.41, 0.9, 4.0, 5.7, 6.8], "RPBE": [-0.49, 0.81, 5.0, 6.4, 7.5], "bonds_at_the_saddle": "C–H 1.61 Å", "log10_prefactor": 13.6}, {"step": "CHC* + H* → CH2C*", "times": "4", "rev-vdW-DF2": [-0.41, 0.75, 5.0, 6.4, 7.4], "r²SCAN+rVV10": [-0.14, 0.82, 4.3, 5.8, 6.9], "optB88-vdW": [-0.56, 0.8, 4.6, 6.0, 7.0], "RPBE": [-0.53, 0.68, 5.8, 7.1, 8.0], "bonds_at_the_saddle": "C–H 1.55 Å", "log10_prefactor": 13.0}, {"step": "CH2C* + H* → CH2CH*", "times": "4", "rev-vdW-DF2": [-0.72, 0.57, 8.2, 9.2, 10.0], "r²SCAN+rVV10": [-0.72, 0.6, 7.9, 9.0, 9.8], "optB88-vdW": [-0.64, 0.67, 7.1, 8.3, 9.2], "RPBE": [-0.76, 0.55, 8.4, 9.4, 10.1], "bonds_at_the_saddle": "C–H 1.74 Å", "log10_prefactor": 14.2}, {"step": "CH* + H* → CH2*", "times": "2", "rev-vdW-DF2": [-0.41, 0.88, 4.1, 5.7, 6.9], "r²SCAN+rVV10": [-0.22, 1.2, 0.8, 3.0, 4.6], "optB88-vdW": [-0.49, 0.8, 5.0, 6.5, 7.5], "RPBE": [-0.45, 0.85, 4.4, 6.0, 7.1], "bonds_at_the_saddle": "C–H 1.68 Å", "log10_prefactor": 13.5}, {"step": "CH2* + CH* → CH2CH*", "times": "2", "rev-vdW-DF2": [0.04, 1.2, 0.1, 2.3, 3.9], "r²SCAN+rVV10": [0.27, 1.44, -2.5, 0.2, 2.1], "optB88-vdW": [0.04, 1.18, 0.2, 2.5, 4.0], "RPBE": [0.04, 1.23, -0.3, 2.0, 3.6], "bonds_at_the_saddle": "C–C 2.06 Å", "log10_prefactor": 12.9}, {"step": "CH2CH* + H* → C2H4*", "times": "6", "rev-vdW-DF2": [-0.28, 0.79, 4.6, 6.1, 7.1], "r²SCAN+rVV10": [-0.17, 0.72, 5.4, 6.7, 7.6], "optB88-vdW": [-0.41, 0.9, 3.5, 5.1, 6.3], "RPBE": [-0.44, 0.85, 4.0, 5.5, 6.6], "bonds_at_the_saddle": "C–H 1.46 Å", "log10_prefactor": 13.0}, {"step": "C2H4* → C2H4(g)", "times": "6", "rev-vdW-DF2": [1.42, 1.42, 2.6, 5.1, 6.8], "r²SCAN+rVV10": [1.61, 1.61, 0.6, 3.5, 5.4], "optB88-vdW": [1.48, 1.48, 1.9, 4.5, 6.3], "RPBE": [0.85, 0.85, 8.7, 10.1, 11.1], "log10_prefactor": 17.6}, {"step": "Cl* + H* → HCl*", "times": "8", "rev-vdW-DF2": [1.09, 1.17, 1.6, 3.7, 5.1], "r²SCAN+rVV10": [1.31, 1.41, -1.0, 1.5, 3.3], "optB88-vdW": [1.06, 1.15, 1.7, 3.8, 5.2], "RPBE": [0.92, 1.01, 3.2, 5.0, 6.3], "bonds_at_the_saddle": "Cl–H 1.47 Å", "log10_prefactor": 13.9}, {"step": "HCl* → HCl(g)", "times": "8", "rev-vdW-DF2": [0.28, 0.28, 11.7, 12.0, 12.2], "r²SCAN+rVV10": [0.34, 0.34, 10.9, 11.4, 11.7], "optB88-vdW": [0.31, 0.31, 11.3, 11.7, 12.0], "RPBE": [-0.08, 0.0, 13.0, 13.1, 13.1], "log10_prefactor": 14.4}]}]}, "competing_reactions": {"fastest_steps_of_each_reactant_and_ligand": {"Co(iPr-amd)2*": [{"step": "Co(iPr-amd)2* → Co(iPr-amd)* + iPr-amd*", "values": "as above"}, {"step": "Co(iPr-amd)2* + H* → Co(iPr-amd)* + HiPr-amd*", "note": "Its top is the highest of several saddles.", "rev-vdW-DF2": [-3.0, 0.59, 7.1, 8.1, 8.9], "r²SCAN+rVV10": [-3.11, 0.73, 5.7, 6.9, 7.8], "optB88-vdW": [-2.78, 0.62, 6.8, 7.9, 8.6], "RPBE": [-3.03, 0.63, 6.8, 7.8, 8.6], "bonds_at_the_saddle": "Co–N 1.96 Å, N–H 1.52 Å", "log10_prefactor": 13.3}, {"step": "Co(iPr-amd)2* → Co(CH3CH(CH3)NC(CH2)NCH(CH3)CH3)(iPr-amd)* + H*", "rev-vdW-DF2": [-0.19, 0.56, 7.1, 8.0, 8.5], "r²SCAN+rVV10": [-0.34, 0.2, 11.0, 11.1, 11.2], "optB88-vdW": [-0.14, 0.57, 7.0, 7.8, 8.4], "RPBE": [-0.18, 0.8, 4.5, 5.8, 6.7], "bonds_at_the_saddle": "C–H 1.48 Å", "log10_prefactor": 12.9}, {"step": "Co(iPr-amd)2* → Co(iPr-amd)2(g)", "rev-vdW-DF2": [2.75, 2.75, -6.0, -1.0, 2.5], "r²SCAN+rVV10": [2.38, 2.38, -2.1, 2.2, 5.2], "optB88-vdW": [2.88, 2.88, -7.4, -2.1, 1.5], "RPBE": [-0.94, 0.0, 13.0, 13.1, 13.1], "log10_prefactor": 23.2}], "SiCl4*": [{"step": "SiCl4* → SiCl4(g)", "rev-vdW-DF2": [0.42, 0.42, 11.8, 12.4, 12.7], "r²SCAN+rVV10": [0.51, 0.51, 10.9, 11.6, 12.1], "optB88-vdW": [0.53, 0.53, 10.6, 11.4, 11.9], "RPBE": [-0.26, 0.0, 13.0, 13.1, 13.1], "log10_prefactor": 16.1}, {"step": "SiCl4* → SiCl3* + Cl*", "values": "as above"}], "H2*": [{"step": "H2* → 2 H*", "values": "as above"}, {"step": "H2* → H2(g)", "values": "as above"}], "iPr-amd*": [{"step": "iPr-amd* → CH3CH(CH3)NCCH3* + CH3CH(CH3)N*", "values": "as above"}, {"step": "iPr-amd* → CH3CH(CH3)NC(CH2)NCH(CH3)CH3* + H*", "rev-vdW-DF2": [0.39, 1.01, 3.8, 5.3, 6.4], "r²SCAN+rVV10": [0.19, 0.97, 4.2, 5.6, 6.6], "optB88-vdW": [0.49, 1.18, 2.0, 3.8, 5.1], "RPBE": [0.95, 1.54, -1.8, 0.7, 2.4], "bonds_at_the_saddle": "C–H 1.58 Å", "log10_prefactor": 14.2}]}, "the_precursor_alone": {"about": "One dose and purge of the precursor on the clean face at 400 °C, in rev-vdW-DF2's simulation.", "gases_given_off_less_taken_up_per_nm2": {"H2(g)": 13, "HCN(g)": 2.0, "Co(iPr-amd)2(g)": -1.1, "C2H2(g)": 0.29}, "left_on_each_nm2": {"Si*": 6.9, "Co*": 3.9, "CHCC*": 2.9, "CHC(CH)N*": 1.9, "N*": 0.3, "SiN(C(CH3)(NCH(CH3)2))(CH(CH3)2)*": 0.12}, "one_of_its_routes": "Co(iPr-amd)2(g) → Co* + 3 CHC(CH)N* + HCN(g) + 2 CHCC* + 25/2 H2(g)", "steps": [{"step": "Co(iPr-amd)2(g) → Co(iPr-amd)2*", "values": "as above"}, {"step": "Co(iPr-amd)2* → Co(CH3CH(CH3)NC(CH2)NCH(CH3)CH3)(iPr-amd)* + H*", "values": "as above"}, {"step": "Co(CH3CH(CH3)NC(CH2)NCH(CH3)CH3)(iPr-amd)* → Co(iPr-amd)* + CH3CH(CH3)NC(CH2)NCH(CH3)CH3*", "note": "Its lowest proposed path had no saddle. Any further barrier is the height of a pose on that path over the lowest one.", "rev-vdW-DF2": [-2.59, 0.15, 11.0, 11.4, 11.6], "r²SCAN+rVV10": [-2.78, 0.0, 13.0, 13.1, 13.1], "optB88-vdW": [-2.3, 0.19, 10.6, 11.0, 11.3], "RPBE": [-2.26, 0.45, 7.8, 8.7, 9.4], "log10_prefactor": 12.7}, {"step": "Co(iPr-amd)* → Co* + iPr-amd*", "values": "as above"}, {"step": "CH3CH(CH3)NC(CH2)NCH(CH3)CH3* → CH3CH(CH3)NC(CH)NCH(CH3)CH3* + H*", "rev-vdW-DF2": [-0.13, 0.69, 7.4, 8.4, 9.1], "r²SCAN+rVV10": [-0.27, 0.7, 7.3, 8.4, 9.1], "optB88-vdW": [-0.05, 0.8, 6.3, 7.5, 8.4], "RPBE": [-0.04, 0.78, 6.5, 7.7, 8.5], "bonds_at_the_saddle": "C–H 1.75 Å", "log10_prefactor": 14.5}, {"step": "iPr-amd* → CH3CH(CH3)NCCH3* + CH3CH(CH3)N*", "values": "as above"}, {"step": "CH3CH(CH3)NC(CH)NCH(CH3)CH3* → CH3CH(CH3)NC(C)NCH(CH3)CH3* + H*", "rev-vdW-DF2": [-0.02, 0.39, 9.9, 10.5, 10.9], "r²SCAN+rVV10": [-0.07, 0.43, 9.5, 10.2, 10.7], "optB88-vdW": [-0.02, 0.42, 9.6, 10.3, 10.7], "RPBE": [-0.03, 0.43, 9.5, 10.2, 10.7], "bonds_at_the_saddle": "C–H 1.72 Å", "log10_prefactor": 14.0}, {"step": "CH3CH(CH3)NC(C)NCH(CH3)CH3* → CH3CH(CH3)NCC* + CH3CH(CH3)N*", "rev-vdW-DF2": [0.1, 0.75, 5.7, 7.1, 8.0], "r²SCAN+rVV10": [0.14, 0.77, 5.6, 6.9, 7.9], "optB88-vdW": [-0.04, 0.68, 6.5, 7.7, 8.6], "RPBE": [-0.18, 0.68, 6.6, 7.8, 8.6], "bonds_at_the_saddle": "C–N 2.14 Å", "log10_prefactor": 13.7}, {"step": "CH3CH(CH3)NCCH3* → CH3CH(CH2)NCCH3* + H*", "values": "as above"}, {"step": "CH3CH(CH2)NCCH3* → CH3C(CH2)NCCH3* + H*", "values": "as above"}, {"step": "CH3C(CH2)NCCH3* → CH3CNC(CH2)CH2* + H*", "values": "as above"}, {"step": "CH3CNC(CH2)CH2* → CH2C(CH2)NCCH2* + H*", "values": "as above"}, {"step": "CH2C(CH2)NCCH2* → CH2CNCCH2* + CH2*", "values": "as above"}, {"step": "CH3CH(CH3)NCC* → CH3CH(CH3)N* + C2*", "rev-vdW-DF2": [-0.35, 0.59, 7.5, 8.5, 9.3], "r²SCAN+rVV10": [-0.57, 0.56, 7.8, 8.8, 9.5], "optB88-vdW": [-0.42, 0.61, 7.3, 8.4, 9.2], "RPBE": [-0.5, 0.54, 8.1, 9.0, 9.7], "bonds_at_the_saddle": "C–N 1.92 Å", "log10_prefactor": 13.8}, {"step": "CH2CNCCH2* → CH2CNCCH* + H*", "values": "as above"}, {"step": "CH3CH(CH3)N* → CH3CH(CH2)N* + H*", "times": "3", "values": "as above"}, {"step": "CH3CH(CH2)N* → CH3CH(CH)N* + H*", "times": "3", "values": "as above"}, {"step": "CH3CH(CH)N* → CH3C(CH)N* + H*", "times": "3", "values": "as above"}, {"step": "CH2CNCCH* → CHCN* + CH2C*", "values": "as above"}, {"step": "CH3C(CH)N* → CH2C(CH)N* + H*", "times": "3", "values": "as above"}, {"step": "CH2C(CH)N* → CHC(CH)N* + H*", "times": "3", "values": "as above"}, {"step": "CHCN* → CN* + CH*", "values": "as above"}, {"step": "CH2C* → CHC* + H*", "values": "as above"}, {"step": "CHC* → C2* + H*", "values": "as above"}, {"step": "CH2* → CH* + H*", "values": "as above"}, {"step": "CN* + H* → HCN*", "values": "as above"}, {"step": "HCN* → HCN(g)", "values": "as above"}, {"step": "C2* + CH* → CHCC*", "times": "2", "values": "as above"}, {"step": "2 H* → H2*", "times": "25/2", "values": "as above"}, {"step": "H2* → H2(g)", "times": "25/2", "values": "as above"}]}, "by_thermodynamics": {"about": "Each reactant's most favourable overall reaction by itself or with the film, whatever its rate, among the calculated solids and this network's gases, by rev-vdW-DF2's free energy at 300 °C.", "Co(iPr-amd)2": {"reaction": "20 CoSi2(s) + Co(iPr-amd)2(g) → Si3N4(s) + 21 CoSi(s) + 16 SiC(s) + 17 H2(g)", "electronic energy, and free energy at 200, 300 and 400 °C with each gas at 1 bar, in eV": {"rev-vdW-DF2": [-10.47, -21.76, -23.35, -24.94], "r²SCAN+rVV10": [-9.68, -20.98, -22.57, -24.15], "optB88-vdW": [-11.3, -22.59, -24.18, -25.77], "RPBE": [-4.65, -15.94, -17.53, -19.12]}, "agreement": "The functionals agree on the sign at 300 °C, where they differ by up to 6.65 eV, or 30% of its mean size."}, "SiCl4": "none", "H2": "none"}, "decomposition_in_the_gas": {"method": "Single points in Gaussian bases in our DFT code, on PBE0-D3(BJ) structures, for the single steps that a search with the learned potential OrbMol-v2 found likeliest. Saddles have transition-state theory's rates, and bonds that break without one a ceiling, from rejoining at every collision. The rates are for 10 Pa of the vapour in 100 Pa of N2, and are forward ones alone, so less is lost where the products rejoin. Surfaces, chains and routes of several steps aren't counted, and can be far faster. Against 5 measured rates of silanes' and aluminium alkyls' eliminations at high pressure, the rates were off by a mean factor of 18.1 in ωB97M-V, 19.8 in PBE0-D3(BJ) and 86.0 in r²SCAN-D4. As free-energy barriers, in ωB97M-V, 8 differences between them of over 0.2 eV (0.68 on average) were 29% off, and 100% had the right sign. So ωB97M-V missed our pass mark (tenfold, with differences under 50% off and 85% right in sign). No transition metal's rate was checked, nor the slowing at low pressure. These rates aren't in the simulation.", "Co(iPr-amd)2": {"fastest_at_400_°C": "Co(iPr-amd)2 → CoH(iPr-amd) + CH3CH(CH3)NC(CH3)NC(CH3)CH3", "log10 of the calculated channels' forward rate per second at 200, 300 and 400 °C": {"ωB97M-V": [-5.5, -2.3, 0.0], "PBE0-D3(BJ)": [-6.2, -1.9, 0.3], "r²SCAN-D4": [-5.7, -0.9, 1.3], "ωB97M(2)": [-6.5, -2.5, -0.1]}}, "SiCl4": {"fastest_at_400_°C": "SiCl4 → SiCl3 + Cl", "log10 of a ceiling on the calculated channels' forward rate per second at 200, 300 and 400 °C": {"ωB97M-V": [-33.7, -25.2, -19.3], "PBE0-D3(BJ)": [-31.8, -23.6, -18.0], "r²SCAN-D4": [-31.6, -23.5, -17.9], "ωB97M(2)": [-33.3, -24.9, -19.1], "CCSD(T)": [-32.7, -24.4, -18.6]}}, "H2": {"fastest_at_400_°C": "H2 → 2 H", "log10 of a ceiling on the calculated channels' forward rate per second at 200, 300 and 400 °C": {"ωB97M-V": [-39.8, -31.6, -25.8], "PBE0-D3(BJ)": [-38.0, -30.1, -24.5], "r²SCAN-D4": [-39.4, -31.3, -25.6], "ωB97M(2)": [-39.8, -31.6, -25.8], "CCSD(T)": [-40.2, -31.9, -26.1]}}}}, "simulated_growth": {"about": "Simulated every 25 °C. Growth is the metal's atoms a nm² in the last cycle, and counts from 0.15. It's unlimited, as in chemical vapour deposition, if it's over 30 or if a dose of the precursor by itself still deposits over a quarter as much after 200 to 1,900 s of it, on the shared steps, which lack any traps or routes that this cycle's add. That deposit may then still be changing, by tenfold or more. What one reactant deposits otherwise is named at about that share, and etching is a net loss of the metal. Such rates assume an endless supply of gas. Self-limited growth needn't be saturated, since the cycle may clear the residues that stop a reactant by itself. A window is where growth is self-limited, the metal's share of the deposit is within 9 at.% of the film's, the precursor doesn't go on depositing with its residues, and no foreign solid is named. One is named only if it's favoured at the end of every dose (in unlimited growth, of the precursor's), among the elements and the incomplete set of compounds, nearly all binary, that were calculated. The face also has to hold over one atom a nm² of each of its foreign elements, even if only in whole ligands, so a solid may be favoured within a window too. Of several, the one that gains most for each of its atoms is named, though another may be more stable. Where the cycles swing, and no solid passes that test in all of them, one that passes it in over half of them is named. All four functionals put every checked deposition from a halide, a carbonyl or RuO4 too far uphill, by about half of its enthalpy's mean size, so a lack of growth, or etching, may be false even where they agree.", "doubt": "As the precursor lands, a ligand already lets go of much of its hold on the metal, so its binding includes that, and its first barriers aren't those of the whole molecule. Whether a search finds such a form is partly chance, and can make similar precursors' binding differ by over 2 eV. The precursor's carbon has no sink in the model's main runs, so any that stays shuts the face, and limits the growth by assumption. A lack of deposition by the precursor alone, or a window's upper end, is therefore no sign that it's stable. In the other limit, if its carbon can also become graphite with no barrier, which may be too easy, the precursor alone first goes on depositing at 375 °C in rev-vdW-DF2. Only bare C atoms and chains become graphite, so any other fragments can jam the face, and delay that by over 100 K. Each functional takes free Co(iPr-amd)2 at its own lowest spin, with 1 unpaired electron in rev-vdW-DF2, but 3 in r²SCAN+rVV10 and 3 in RPBE. On the face they all began from rev-vdW-DF2's spin, so one that favours another may bind it too weakly, by up to several tenths of an eV. At 350 °C in optB88-vdW the cycles don't settle, but swing, and their mean is given. Such swings need the model's uniform layer, and may not be real.", "rev-vdW-DF2": {"outcomes": {"50 to 375 °C": "no growth of CoSi2, with solid Si3N4 favoured", "400 °C": "self-limited growth, with solid Si3N4 favoured", "425 to 450 °C": "self-limited growth, off the film's composition", "475 to 650 °C": "self-limited growth, off the film's composition; a dose converts or removes nearly all of the main solid within reach, so the amounts may depend on that assumed depth"}, "°C": [100, 150, 200, 250, 300, 350, 400], "Co in a cycle": [0, 0, 0, 0.0051, 0.0086, 0.014, 0.61], "Si in a cycle": [0, 0, 0, 0.014, 0.017, 0.029, 1.1], "Co from the precursor alone, with no sink for its carbon": [0, 0, 0, 0, 0, 0, 0], "Co from the precursor alone, if its residues can form solids, and its carbon graphite, with no barrier": [0, 0, 0, 0, 0, 0.015, 0.95], "still_changing_in_the_last_cycle": "250 to 350 °C", "C left in broken ligands by its first dose": [29, 27, 22, 21, 21, 19, 15], "at_375_°C_where_the_cycles_give_no_growth": {"left_on_each_nm2": {"Si*": 12, "CHC(CH)N*": 3.0, "Co*": 2.8, "N*": 0.94}, "most_limiting_step": "C2* → 2 C*, in the dose and purge of H2. Its barrier on the bare face is 1.59 eV. Made ten times faster both ways, it raises the growth a few cycles later from 0.099 to 0.42, the most of 43 tried that pile up no residue. Over the last 20 of 200 more cycles the mean growth is 0.2 with that haste, and 0.099 without."}}, "r²SCAN+rVV10": {"outcomes": {"50 °C": "no growth of CoSi2, with solid C favoured", "75 to 200 °C": "no growth of CoSi2, with solid Si3N4 favoured", "225 to 250 °C": "no growth of CoSi2, with solid C favoured", "275 to 400 °C": "no growth of CoSi2, with solid Si3N4 favoured", "425 to 475 °C": "self-limited growth, with solid Si3N4 favoured", "500 to 525 °C": "self-limited growth", "550 to 575 °C": "self-limited growth, off the film's composition", "600 to 650 °C": "self-limited growth, off the film's composition; a dose converts or removes nearly all of the main solid within reach, so the amounts may depend on that assumed depth"}, "°C": [100, 150, 200, 250, 300, 350, 400], "Co in a cycle": [0, 0, 0, 0, 0.0071, 0.052, 0.12], "Si in a cycle": [0, 0, 0, 0.0093, 0.015, 0.1, 0.23], "Co from the precursor alone, with no sink for its carbon": [0, 0, 0, 0, 0, 0, 0], "Co from the precursor alone, if its residues can form solids, and its carbon graphite, with no barrier": [0, 0, 0, 0, 0, 0, 0.041], "still_changing_in_the_last_cycle": "50 °C", "where_the_layer_swings_from_cycle_to_cycle_so_that_the_last_ones'_mean_is_given": "475 °C", "C left in broken ligands by its first dose": [15, 14, 13, 13, 14, 13, 14], "at_400_°C_where_the_cycles_give_no_growth": {"left_on_each_nm2": {"Si*": 13, "Co*": 3.4, "CHC(CH)N*": 2.6, "N*": 1.2}, "most_limiting_step": "NH2* + H* → NH3*, in the dose and purge of H2. Its barrier on the bare face is 1.37 eV. Made ten times faster both ways, it raises the growth a few cycles later from 0.12 to 0.29, the most of 45 tried that pile up no residue. Over the last 20 of 200 more cycles the mean growth is 0.3 with that haste, and 0.12 without."}}, "optB88-vdW": {"outcomes": {"50 to 350 °C": "no growth of CoSi2, with solid Si3N4 favoured", "375 °C": "self-limited growth, off the film's composition, with solid C favoured", "400 °C": "self-limited growth, off the film's composition", "425 to 525 °C": "self-limited growth, off the film's composition; a dose converts or removes nearly all of the main solid within reach, so the amounts may depend on that assumed depth", "550 to 650 °C": "self-limited growth, off the film's composition"}, "°C": [100, 150, 200, 250, 300, 350, 400], "Co in a cycle": [0, 0, 0, 0.0058, 0.0099, 0.13, 1.4], "Si in a cycle": [0, 0, 0.011, 0.012, 0.02, 0.26, 0.84], "Co from the precursor alone, with no sink for its carbon": [0, 0, 0, 0, -0.0059, 0, 0], "Co from the precursor alone, if its residues can form solids, and its carbon graphite, with no barrier": [0, 0, 0, 0, 0, 0.45, 2.4], "still_changing_in_the_last_cycle": "200, 250 to 275 and 325 °C", "where_the_film_loses_almost_only_Si,_which_can't_last": "50 °C", "where_the_layer_swings_from_cycle_to_cycle_so_that_the_last_ones'_mean_is_given": "300 and 350 °C", "C left in broken ligands by its first dose": [29, 28, 27, 20, 24, 21, 17], "at_350_°C_where_the_cycles_give_no_growth": {"left_on_each_nm2": {"Si*": 11, "Co*": 2.8, "CHC(CH)N*": 2.7, "N*": 1.7}}}, "RPBE": {"outcomes": {"50 to 650 °C": "no growth of CoSi2"}, "°C": [100, 150, 200, 250, 300, 350, 400], "Co in a cycle": [0, 0, 0, 0, 0, 0, 0], "Si in a cycle": [0, 0, 0, 0, 0, 0, 0], "Co from the precursor alone, with no sink for its carbon": [0, 0, 0, 0, 0, 0, "etches all within reach"], "Co from the precursor alone, if its residues can form solids, and its carbon graphite, with no barrier": [0, 0, 0, 0, 0, 0, 0], "where_the_film_loses_almost_only_Si,_which_can't_last": "450 to 650 °C", "C left in broken ligands by its first dose": [0, 0, 0, 0, 0, 0, 0], "at_400_°C_where_the_cycles_give_no_growth": {"left_on_each_nm2": {"Si*": 10, "Co*": 4.6}}}, "rev-vdW-DF2, if every adsorbate crowds every other": {"50 to 200 °C": "no growth of CoSi2, with solid C favoured", "225 to 375 °C": "no growth of CoSi2, with solid Si3N4 favoured", "400 to 650 °C": "no growth of CoSi2"}, "rev-vdW-DF2, if a metal atom can join or leave the film with one halogen, as at a kink": {"50 to 375 °C": "no growth of CoSi2, with solid Si3N4 favoured", "400 °C": "self-limited growth, with solid Si3N4 favoured", "425 to 450 °C": "self-limited growth, off the film's composition", "475 to 650 °C": "self-limited growth, off the film's composition; a dose converts or removes nearly all of the main solid within reach, so the amounts may depend on that assumed depth"}}, "one_simulated_cycle": {"about": "Cycle 100 of rev-vdW-DF2's simulation at 400 °C, on each nm². Only the largest amounts are given.", "doses": [{"dose": "Co(iPr-amd)2", "gases_given_off_less_taken_up": {"H2(g)": 6.8, "HCN(g)": 1.2, "Co(iPr-amd)2(g)": -0.61, "C2H2(g)": 0.078}, "left_after_its_purge": {"Si*": 8.5, "Co*": 3.7, "CHC(CH)N*": 2.3, "CHCC*": 2.3, "N*": 0.41, "SiN(C(CH3)(NCH(CH3)2))(CH(CH3)2)*": 0.098}, "change_in_solids": {"CoSi(s)": 0.68, "CoSi2(s)": -0.11}}, {"dose": "SiCl4", "gases_given_off_less_taken_up": {"SiCl4(g)": -1.2, "SiCl2(g)": 0.11, "H2(g)": 0.094, "HCN(g)": 0.055}, "left_after_its_purge": {"SiCl*": 4.7, "Co*": 3.6, "Si*": 3.5, "CHCC*": 2.4, "CHC(CH)N*": 2.1, "N*": 0.51}, "change_in_solids": {"CoSi2(s)": 1.3, "CoSi(s)": -1.1}}, {"dose": "H2", "gases_given_off_less_taken_up": {"H2(g)": -7.4, "HCl(g)": 4.7, "C2H4(g)": 1.8, "HCN(g)": 1.1, "CH3CHCH2(g)": 0.66, "CH4(g)": 0.46, "CH3CCH(g)": 0.36}, "left_after_its_purge": {"Si*": 9.1, "Co*": 3.7, "CHCC*": 1.1, "N*": 0.86, "CHC(CH)N*": 0.83, "C2*": 0.18}, "change_in_solids": {"CoSi2(s)": -0.67, "CoSi(s)": 0.58}}]}, "simulated_window_up_to_400_°C": {"rev-vdW-DF2": "none", "r²SCAN+rVV10": "none", "optB88-vdW": "none", "RPBE": "none", "agreement": "No functional has one.", "rev-vdW-DF2, if every adsorbate crowds every other": "none", "rev-vdW-DF2, if a metal atom can join or leave the film with one halogen, as at a kink": "none", "self-limited growth, without the window's other conditions": {"rev-vdW-DF2": "400 °C", "r²SCAN+rVV10": "none", "optB88-vdW": "375 to 400 °C", "RPBE": "none"}}}